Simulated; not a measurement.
{"formula": "Fe3NiP2", "space_group": "Pmc2_1", "property": "orbital make-up of the electronic states", "method": {"name": "r²SCAN, with Löwdin's projections of the states", "program": "our DFT code", "known_error": "In our tests on 61 crystals, our DFT code and VASP agreed within 0.05 eV on a centre and 1 point on a share nine times in ten, but another choice of orbitals often changes a share by 10 to 60% of itself, and typically moves a centre by 0.1 eV, or by 0.3 for an early metal's d and 0.7 for a metal's p."}, "notes": ["Our DFT code projects the states on free atoms' orbitals, made orthogonal by Löwdin's method, and our own script averages over energy, so counts and shares are approximate.", "A shell's centre is the mean energy of the middle 80% of its filled states, over all its element's atoms, and its marks are the means around their 10% and 90% points. Its count includes its share of the bonds, so a formally empty shell has one too.", "Energies are from the Fermi level, and states are counted down to −12 eV, or −17 for P 3p. A shell may have gaps between its marks, so its centre is a mean and needn't be a level. Weight in a distant band can pull a mark far out, and the centre too.", "Densities of states are of both spins, and are converged to about 5%, except beside narrow peaks and in dips. Those at the Fermi level are averaged over about 0.1 eV, so beside a steep edge they take in its tail.", "The rest of the states lies in shells that aren't named, such as most elements' outer s, or in no orbital, as between the atoms. Most metals' empty p shells aren't projected on, so their neighbours' counts and shares take in part of that weight.", "The remaining notes are on the crystal's structure and ground state.", "r²SCAN puts the magnetic metals Cr, Fe and Co too low in energy beside many of their compounds, so one that has been made can seem unstable, most of all where that element is among its competing phases.", "r²SCAN can give a metal moments that are too large, or that the real one lacks, and can choose the wrong order."], "caution": "The crystal's structure or ground state is in some doubt; see the notes after the results.", "values": {"filled_shells": {"Fe 3d": {"electrons_per_atom": 6.9, "centre_eV": -2.34, "lower_mark_eV": -5.2, "upper_mark_eV": -0.6}, "Ni 3d": {"electrons_per_atom": 8.8, "centre_eV": -2.2, "lower_mark_eV": -4.3, "upper_mark_eV": -0.9}, "P 3p": {"electrons_per_atom": 3.7, "centre_eV": -5.62, "lower_mark_eV": -7.6, "upper_mark_eV": -2.8}}, "states_at_the_fermi_level_per_eV_per_atom": 0.39, "mean_states_per_eV_per_atom_in_ranges_from_the_fermi_level": {"−1.5 to 0 eV": 1.15, "−0.3 to 0 eV": 0.64, "0 to 0.3 eV": 0.33, "0 to 1.5 eV": 0.62}, "shares_at_the_fermi_level_percent": {"Fe 3d": 75, "Ni 3d": 15, "P 3p": 5, "the rest": 6}, "states_at_the_fermi_level_per_eV_per_atom_of_its_element": {"Fe 3d": 0.58, "Ni 3d": 0.34, "P 3p": 0.058}}, "structure": {"cell": {"a": 3.522, "b": 6.442, "c": 5.785}, "sites": [["Fe", "2a", 0, 0.0872, 0], ["Fe", "2a", 0, 0.3168, 0.3803], ["Fe", "2b", 0.5, 0.1831, 0.6733], ["Ni", "2b", 0.5, 0.4162, 0.0552], ["P", "2a", 0, 0.3698, 0.7583], ["P", "2b", 0.5, 0.1309, 0.2954]], "relaxed_in": "r²SCAN", "starting_structure": "a calculated one from the Materials Project"}, "ground_state": {"method": "r²SCAN", "program": "our DFT code", "energy_above_hull_meV_per_atom": 57, "magnetic_order": "ferromagnetic", "kind_of_order_is_decided_in_this_method": false}, "notes_on_the_results": {"notes": ["Within 1.5 eV of the Fermi level the density of states, per eV and atom and averaged over about 0.1 eV, is highest (1.64) at −1.25 eV. Within 1.5 eV of the Fermi level it is lowest (0.32) at +0.20 eV.", "The remaining notes are on the crystal's structure and ground state.", "The magnetic order is undecided, since the lowest states are too close to rank with confidence."]}, "run_times": {"this_property": ["Our DFT code, r²SCAN single point with density of states (12 atoms, 360 k-points, 2,280-point k-mesh for the density of states, spin-polarised): 2.3 min on 16 vCPUs (AMD EPYC)."]}}